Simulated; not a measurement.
{"reaction": "SiH2Br2 + H2O → SiHBr2(OH) + H2", "what": "Exchange of H in dibromosilane with H2O, in the gas", "ligands": {"OH": "hydroxo"}, "about": "Each species is calculated as one uncharged molecule in vacuum, in its lowest form found, whatever its form in a real solid, liquid or vapour. Molecules are chosen to fill series, and some have never been made.", "series": ["Exchange of H in SiH2Z2 with H2O, in the gas", "Exchange of H in SiH2Br2 with a co-reactant, in the gas"], "method": {"program": "The DFT code, in Gaussian basis sets, with all electrons and scalar relativity (X2C).", "structures": "Shapes, conformers and spins were searched with the learned potential OrbMol-v2. The lowest few of each spin were then relaxed in PBE0-D3(BJ), which also gave the harmonic vibrations. That used x2c-TZVPPall on C and H, and the energies' basis on other atoms.", "energies": "Single points on those structures, each with a search for lower electronic states, in x2c-TZVPPall (quadruple zeta from K on) with added diffuse functions, and with no counterpoise correction. Open shells are unrestricted, and so is a singlet where that lowers it. Each species has the spin that is lowest in ωB97M-V, which is the main method. ωB97M(2) is a double hybrid.", "CCSD(T)": "On restricted Hartree–Fock orbitals, in x2c-TZVPPall, plus MP2's change on going to x2c-QZVPPall with added diffuse functions. Hf to Hg instead have cc-pwCVTZ-PP and cc-pwCVQZ-PP, with core potentials. The valence is correlated, with any shells just under it, and the rest is frozen. It isn't extrapolated to a complete basis.", "thermal_terms": "An ideal gas at 1 bar, of rigid rotors with PBE0-D3(BJ)'s unscaled harmonic vibrations. The entropy of modes under about 100 cm⁻¹ is damped by Grimme's formula. Only one conformer counts, so entropies and free energies of floppy molecules are rough. All the methods share these terms, and the spin–orbit shift.", "charges_and_bond_orders": "Intrinsic charges and spin populations come from the DFT code's own form of intrinsic atomic orbitals, and bond orders are Wiberg–Mayer indices in similar orbitals.", "spin_orbit_coupling": "Only degenerate radicals' first-order lowering is counted, from their PBE0 orbitals, or for a free atom from the DFT code's built-in PBE atom."}, "check_against_measurements": "On 30 measured exchange enthalpies (nearly all the mean, per ligand, of replacing all of a centre's halides, methyls or hydrides with HF or water), ωB97M-V is off by a mean of 5 kJ/mol (11%), and passes the marks that were set beforehand. Its changes between like molecules are 19% off, and 58 of the 58 clear ones have the right sign. The other methods' mean errors are PBE0-D3(BJ) 15% on 32, r²SCAN-D4 10% on 32, ωB97M(2) 9.7%, CCSD(T) 7.6%. Cases that the two ωB97M functionals were probably fitted to don't count for those.", "check_of_the_search": "Of 139 random reactions that were searched again, with 2.5 times the effort and other random starts, 0 of 263 species and 2 of 32 saddles came out over 4 kJ/mol lower. The largest fall in a barrier was 41 kJ/mol (13%). The reaction enthalpies moved by a mean of 0.1 kJ/mol (0.04%). That leaves out 1 whose repeat hadn't ended.", "products_less_reactants": {"enthalpy_at_298_K_kJ_per_mol": {"ωB97M-V": -95.5, "PBE0-D3(BJ)": -87.6, "r²SCAN-D4": -101.0, "ωB97M(2)": -94.7, "CCSD(T)": -95.7}, "agreement": "The 5 values agree on its sign. They span 13 kJ/mol, or 14% of ωB97M-V's.", "its_parts_kJ_per_mol": {"ωB97M-V electronic energy": -84.1, "spin–orbit shift": 0.0, "PBE0-D3(BJ) zero-point energy": -13.9, "heating to 298 K": 2.5}, "PBE0-D3(BJ)_entropy_at_298_K_J_per_mol_K": -24, "ωB97M-V_Gibbs_energy_at_1_bar_kJ_per_mol": {"298 K": -88, "500 K": -84, "700 K": -81}, "D3(BJ)_dispersion's_part_of_PBE0's_value_kJ_per_mol": -2.6}, "barrier": {"path": "One step, in the reactant's spin, in which one molecule of the co-reactant binds to the centre, and passes a hydrogen to the leaving ligand's donor atom. No other mechanism was searched, and one may be faster. Any complex of the two reactants isn't calculated here. Where a Lewis acid meets a base such as NH3 or H2O, the barrier from their complex can be higher by 100 kJ/mol or more.", "search": "It's the lowest found in 16 tries with the learned potential OrbMol-v2, refined in PBE0-D3(BJ). It was followed downhill to both sides in PBE0-D3(BJ) too.", "check_against_measurements": "This kind of step is unchecked, as the check had no such case. A check on 9 measured activation energies (of β-hydride elimination from alkyls of B, Al and Ga, and of the decay of SiH4, Si2H6 and GeH4) missed its marks, as only 5 gave a saddle in PBE0. With ωB97M-V added for such saddles, 9 of the same cases give one, and ωB97M-V is off by a mean of 10 kJ/mol (6.3%), and most on Si2H6, whose saddle lies under its products. Its changes between like molecules are 83% off, and too few are clear for a verdict.", "from_the_separate_reactants_to_the_saddle_without_tunnelling": {"enthalpy_at_298_K_kJ_per_mol": {"ωB97M-V": 133.2, "PBE0-D3(BJ)": 124.3, "r²SCAN-D4": 118.2, "ωB97M(2)": 140.2, "CCSD(T)": 143.2}, "agreement": "The 5 values agree on its sign. They span 25 kJ/mol, or 19% of ωB97M-V's.", "its_parts_kJ_per_mol": {"ωB97M-V electronic energy": 140.6, "spin–orbit shift": 0.0, "PBE0-D3(BJ) zero-point energy": -2.2, "heating to 298 K": -5.2}, "PBE0-D3(BJ)_entropy_at_298_K_J_per_mol_K": -143, "ωB97M-V_Gibbs_energy_at_1_bar_kJ_per_mol": {"298 K": 176, "500 K": 205, "700 K": 235}, "D3(BJ)_dispersion's_part_of_PBE0's_value_kJ_per_mol": -7.4}, "saddle_in_PBE0-D3(BJ)": {"imaginary_wavenumber_cm⁻¹": 1349, "breaking": [{"bond": "O–H", "length_Å": 1.132, "order": 0.47}, {"bond": "Si–H", "length_Å": 1.698, "order": 0.46}], "forming": [{"bond": "H–H", "length_Å": 1.142, "order": 0.27}, {"bond": "Si–O", "length_Å": 1.804, "order": 0.51}], "moving_hydrogen's_intrinsic_charge_e": 0.35, "centre's_intrinsic_charge_e": 0.93, "atoms_Å": "Si 0.000 0.000 0.000; H 0.589 1.541 -0.402; H -1.275 0.560 0.472; Br 1.677 -0.170 1.448; Br -0.611 -2.209 -0.098; O 0.310 0.025 -1.777; H 0.726 1.008 -1.403; H 0.805 -0.693 -2.193"}}, "rates": {"method": "Transition-state theory for this one path, with no tunnelling or recrossing, for a free precursor molecule in 100 Pa of the co-reactant. It's capped where the step or its reverse would outrun the collisions of hard spheres 5 Å across. Where the two bind by over about 90 kJ/mol, most of the precursor can be held as their complex, and reacts more slowly than this. It's the forward rate alone, in the high-pressure limit, so a small molecule at a reactor's pressure can be far slower, and a surface far faster. The rates aren't checked against measurements, and an error of 10 kJ/mol changes one 8-fold at 300 °C. The methods share their entropies, whose error can be tenfold too, and isn't in the spread.", "200 °C": {"log10_of_the_rate_per_s": {"ωB97M-V": -12.2, "PBE0-D3(BJ)": -11.3, "r²SCAN-D4": -10.6, "ωB97M(2)": -13.0, "CCSD(T)": -13.3}, "spread_across_methods_in_powers_of_ten": 2.8, "in_ωB97M-V": {"set_by": "the saddle", "ΔH_kJ_per_mol": 133, "log10_of_the_prefactor_of_exp(−ΔH/RT)_per_s": 2.4}}, "300 °C": {"log10_of_the_rate_per_s": {"ωB97M-V": -9.6, "PBE0-D3(BJ)": -8.8, "r²SCAN-D4": -8.2, "ωB97M(2)": -10.3, "CCSD(T)": -10.5}, "spread_across_methods_in_powers_of_ten": 2.3, "in_ωB97M-V": {"set_by": "the saddle", "ΔH_kJ_per_mol": 133, "log10_of_the_prefactor_of_exp(−ΔH/RT)_per_s": 2.5}}, "400 °C": {"log10_of_the_rate_per_s": {"ωB97M-V": -7.8, "PBE0-D3(BJ)": -7.1, "r²SCAN-D4": -6.6, "ωB97M(2)": -8.3, "CCSD(T)": -8.5}, "spread_across_methods_in_powers_of_ten": 1.9, "in_ωB97M-V": {"set_by": "the saddle", "ΔH_kJ_per_mol": 134, "log10_of_the_prefactor_of_exp(−ΔH/RT)_per_s": 2.7}}}, "species": [{"species": "SiH2Br2", "name": "dibromosilane", "formula": "H2Br2Si", "spin": "singlet", "starts_relaxed": {"by the learned potential": 16, "by DFT, until clearly higher": 3}, "in_PBE0-D3(BJ)": {"bonds_to_the_centre": [{"ligand": "H", "count": 2, "distances_Å": {"Si–H": 1.475}, "bond_order": 0.91, "relaxed_force_constant_N_per_m": 294, "ligand's_intrinsic_charge_e": -0.11}, {"ligand": "Br", "count": 2, "distances_Å": {"Si–Br": 2.205}, "bond_order": 0.95, "relaxed_force_constant_N_per_m": 237, "ligand's_intrinsic_charge_e": -0.25}], "angles_degrees": {"Br–Si–Br": [111], "Br–Si–H": [108], "H–Si–H": [113]}, "centre's_charge_e": {"intrinsic": 0.72, "Bader": 2.69}, "dipole_moment_D": 1.04, "highest_filled_level_eV": -8.6, "orbital_gap_eV": 7.78, "zero_point_energy_kJ_per_mol": 50.9, "entropy_at_298_K_J_per_mol_K": 310, "strongest_harmonic_infrared_bands_[cm⁻¹,km/mol]": [[469, 100], [832, 256], [935, 101], [2258, 57], [2276, 58]], "atoms_Å": "Si 0.000 0.000 0.000; H -0.042 1.092 -0.991; H -0.880 0.251 1.157; Br 2.071 -0.198 0.731; Br -0.661 -1.856 -0.988"}}, {"species": "H2O", "name": "water", "formula": "H2O", "smiles": "O", "spin": "singlet"}, {"species": "SiHBr2(OH)", "name": "dibromo(hydroxy)silane", "formula": "H2Br2OSi", "spin": "singlet", "starts_relaxed": {"by the learned potential": 24, "by DFT, until clearly higher": 3}, "in_PBE0-D3(BJ)": {"bonds_to_the_centre": [{"ligand": "H", "count": 1, "distances_Å": {"Si–H": 1.467}, "bond_order": 0.88, "relaxed_force_constant_N_per_m": 305, "ligand's_intrinsic_charge_e": -0.12}, {"ligand": "Br", "count": 2, "distances_Å": {"Si–Br": 2.207}, "bond_order": 0.92, "relaxed_force_constant_N_per_m": 231, "ligand's_intrinsic_charge_e": -0.27}, {"ligand": "OH", "count": 1, "distances_Å": {"Si–O": 1.623}, "bond_order": 0.82, "relaxed_force_constant_N_per_m": 504, "ligand's_intrinsic_charge_e": -0.43}], "angles_degrees": {"Br–Si–Br": [108], "Br–Si–H": [110], "Br–Si–O": [111], "H–Si–O": [107]}, "centre's_charge_e": {"intrinsic": 1.08, "Bader": 2.87}, "dipole_moment_D": 0.95, "highest_filled_level_eV": -8.47, "orbital_gap_eV": 7.91, "zero_point_energy_kJ_per_mol": 67.4, "entropy_at_298_K_J_per_mol_K": 344, "strongest_harmonic_infrared_bands_[cm⁻¹,km/mol]": [[273, 71], [474, 179], [776, 190], [862, 317], [3924, 122]], "atoms_Å": "Si 0.000 0.000 0.000; H 0.135 -0.828 -1.204; Br 0.012 2.134 -0.562; Br -1.924 -0.436 0.989; O 1.252 -0.360 0.968; H 1.332 0.088 1.811"}}, {"species": "H2", "name": "hydrogen", "formula": "H2", "smiles": "[H][H]", "spin": "singlet"}], "run_times": ["search over shapes, conformers and spins, with the learned potential OrbMol-v2, 4 runs (2 to 6 atoms): 10 to 28 s each on 4 vCPUs (AMD EPYC).", "PBE0-D3(BJ) relaxations and vibrations, in the DFT code, 4 runs (2 to 6 atoms): 3 to 267 s each on 4 vCPUs (AMD EPYC).", "single points in four functionals, with PBE0's charges and bond orders, in the DFT code, 5 runs (2 to 8 atoms): 10 to 83 s each on 4 vCPUs (AMD EPYC).", "CCSD(T) in a triple-zeta basis, and MP2 in a quadruple-zeta one, in the DFT code, 2 runs (5 to 6 atoms): 16 to 25 s each on 8 vCPUs (AMD EPYC).", "CCSD(T) in a triple-zeta basis, and MP2 in a quadruple-zeta one, in the DFT code, 2 runs (2 to 3 atoms): 3 s each on 4 vCPUs (AMD EPYC).", "search for the saddle point, with the learned potential OrbMol-v2 (8 atoms): 98 s on 4 vCPUs (AMD EPYC).", "PBE0-D3(BJ) saddle search and vibrations, in the DFT code (8 atoms): 411 s on 4 vCPUs (AMD EPYC).", "CCSD(T) in a triple-zeta basis, and MP2 in a quadruple-zeta one, in the DFT code (8 atoms): 34 s on 16 vCPUs (AMD EPYC)."]}